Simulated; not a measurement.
{"formula": "CsPuTe2", "space_group": "R-3m", "property": "orbital make-up of the electronic states", "method": {"name": "r²SCAN+rVV10, with Löwdin's projections of the states", "program": "our DFT code", "known_error": "In our tests on 61 crystals, our DFT code and VASP agreed within 0.05 eV on a centre and 1 point on a share nine times in ten, but another choice of orbitals often changes a share by 10 to 60% of itself, and typically moves a centre by 0.1 eV, or by 0.3 for an early metal's d and 0.7 for a metal's p."}, "notes": ["Our DFT code projects the states on free atoms' orbitals, made orthogonal by Löwdin's method, and our own script averages over energy, so counts and shares are approximate.", "A shell's centre is the mean energy of the middle 80% of its filled states, over all its element's atoms, and its marks are the means around their 10% and 90% points. Its count includes its share of the bonds, so a formally empty shell has one too.", "Energies are from the valence-band top, and states are counted down to −12 eV, or −17 for Cs 5p, Pu 6d, Te 5s and Te 5p. A shell may have gaps between its marks, so its centre is a mean and needn't be a level. Weight in a distant band can pull a mark far out, and the centre too.", "In reality the 5f states of Pu are much changed by spin–orbit coupling and by correlation, which are left out, so their figures are only a rough guide.", "The shares of the highest filled and the lowest empty state are means over any states that are degenerate with them. Those within 0.3 eV can differ, since a flatter band nearby can outweigh that state.", "The rest of the states lies in shells that aren't named, such as most elements' outer s, or in no orbital, as between the atoms. Most metals' empty p shells aren't projected on, so their neighbours' counts and shares take in part of that weight.", "The empty d shell of Cs isn't projected on, so the other atoms' shares take in part of that weight.", "The d shell of Pu is wide enough to take in part of the neighbours' states, so its weight in the filled states can be too high.", "These states are calculated without spin–orbit coupling, which would split Cs 5p and Te 5p.", "The remaining notes are on the crystal's structure and ground state.", "A partly filled 5f shell has several states in r²SCAN, and a calculation can end in one that is up to 0.1 eV per atom above the lowest, with another gap and another ranking of the magnetic orders.", "r²SCAN+rVV10 can choose the wrong magnetic order, or give one to a crystal that really has none."], "caution": "The crystal's structure or ground state is in some doubt; see the notes after the results.", "structure": {"cell": {"a": 4.636, "c": 26.362}, "sites": [["Cs", "3a", 0, 0, 0], ["Pu", "3b", 0, 0, 0.5], ["Te", "6c", 0, 0, 0.2309]], "relaxed_in": "r²SCAN+rVV10", "starting_structure": "a calculated one from the Alexandria database"}, "values": {"filled_shells": {"Cs 5p": {"electrons_per_atom": 6.0, "centre_eV": -9.4, "lower_mark_eV": -9.8, "upper_mark_eV": -9.2}, "Pu 6d": {"electrons_per_atom": 2.0, "centre_eV": null, "lower_mark_eV": null, "upper_mark_eV": -1.8}, "Pu 5f": {"electrons_per_atom": 5.3, "centre_eV": -1.23, "lower_mark_eV": -2.2, "upper_mark_eV": -0.7}, "Te 5s": {"electrons_per_atom": 1.7, "centre_eV": -10.82, "lower_mark_eV": -11.2, "upper_mark_eV": -9.7}, "Te 5p": {"electrons_per_atom": 4.6, "centre_eV": -2.3, "lower_mark_eV": -3.4, "upper_mark_eV": -1.4}}, "shares_within_0.3_eV_of_the_valence_band_top_percent": {"Te 5p": 58, "Pu 5f": 34, "Pu 6d": 4, "the rest": 3}, "shares_within_0.3_eV_of_the_conduction_band_bottom_percent": {"Pu 5f": 91, "Te 5p": 5, "Pu 6d": 3, "the rest": 2}, "shares_of_the_highest_filled_state_percent": {"Te 5p": 68, "Pu 5f": 30, "the rest": 2}, "shares_of_the_lowest_empty_state_percent": {"Pu 5f": 99}, "other_spins_edge_below_the_valence_band_top_eV": 1.08, "other_spins_edge_above_the_conduction_band_bottom_eV": 1.05, "top_and_bottom_have_opposite_spins": false}, "ground_state": {"method": "r²SCAN+rVV10", "program": "our DFT code", "energy_above_hull_meV_per_atom": 0, "magnetic_order": "ferromagnetic", "kind_of_order_is_decided_in_this_method": false}, "notes_on_the_results": {"notes": ["Part of Pu 6d lies far down, among the s bands, which pull its lower mark down to −10.9 eV, and can pull its centre too, which comes out at −3.78 eV, so neither is given as a value.", "The highest energy at which Cs 5p holds most of the states is −8.99 eV, and the next band begins 4.95 eV above that.", "The remaining notes are on the crystal's structure and ground state.", "The ground state's moments on plutonium are the spins alone, without the orbital moments that spin–orbit coupling brings. The real moments on plutonium, and their order, may be quite different, or they may vanish.", "The magnetic order is undecided, since the lowest states are too close to rank with confidence.", "A distortion to a lower symmetry strains the crystal by up to 1.2%, which is averaged out in the structure that is given.", "In r²SCAN+rVV10, a gap as narrow as this crystal's is often half the real one, or less."]}, "run_times": {"this_property": ["Our DFT code, r²SCAN+rVV10 single point with density of states (4 atoms, 8×8×8 k-mesh, 14×14×14 k-mesh for the density of states, spin-polarised): 59 s on 16 vCPUs (AMD EPYC)."]}}